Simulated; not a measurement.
{"property": "XPS core-level shifts at a defect", "host": "Hf₀.₅Zr₀.₅O₂ in hafnia's polar orthorhombic form, with Hf and Zr in alternate (001) planes", "formula": "HfZrO4", "space_group": "Pc", "defect": "Ga on a site of Hf next to a vacancy of O", "symbol": "Ga_Hf–v_O(-3)", "charge": -3, "series": ["Core-level shifts of Ga in Hf₀.₅Zr₀.₅O₂ in hafnia's polar orthorhombic form, with Hf and Zr in alternate (001) planes", "Core-level shifts of the host's atoms around a guest on a site of Hf next to a vacancy of O in Hf₀.₅Zr₀.₅O₂ in hafnia's polar orthorhombic form, with Hf and Zr in alternate (001) planes"], "method": "Every value is calculated by DFT, and not measured, in the plane-wave PAW program VASP 6.6.1. The cell has 144 sites, on a lattice from r²SCAN in our DFT code, with one mean-value k-point, a cutoff of 410 eV, a finer grid for the density than usual and the PAW files Ga_d_GW, Hf_sv_GW, O and Zr_sv. The start is the lowest state of this charge in an earlier search of many sites, shapes and spins, in r²SCAN and HSE06. Its relaxation is in the meta-GGA r²SCAN, as a closed shell. That state's bonds, charges and core levels are used to choose at most three atoms, within 5.5 Å of the defect. On that structure, r²SCAN, the screened hybrid HSE06 and the GGA PBEsol give each one's binding energy as the difference of two total energies (ΔSCF), without and with a whole core hole. Its electron leaves the cell, the valence electrons relax, and the atoms and the other core electrons are held. The hole has no spin, and there is no spin–orbit coupling. Such an energy holds a constant of the PAW file, so only its shift is given, from a reference in the same supercell. Our own code aligns each cell with the perfect one by its far atoms' core levels, and takes out the potential of a charged defect's images, as Kumagai and Oba's point charges (Phys. Rev. B 89, 195205) in the crystal's calculated static permittivity. Bader charges are from critic2, with the smooth valence density summed in the whole density's basins, so they can differ from all-electron ones. The warm-ups start from neutral atoms' density, which in a charged cell draws a harmless warning from VASP's mixer (BRMIX).", "definitions": "A positive shift is to a higher binding energy. It's that between two peaks of one sample, with one Fermi level, in the limit of few defects. A defect that moves the Fermi level also moves all the peaks together, which isn't counted. A charged defect's own potential is counted, with no screening by free carriers or by a nearby defect of the other sign. The initial-state part is from the Kohn–Sham core level in the ground state, and the screening part is the rest, which is negative where the electrons screen the hole better than at the reference. The final state is the one that an SCF with a closed shell reached, and there are no satellites, widths or intensities. Few atoms lie beside a dilute defect, so a shift doesn't show that its peak could be seen. A small v is a vacancy.", "lab_check": "This method missed its lab check, whose mark was a mean miss of 25%. On 36 shifts of a host's atom with one or two known bonds changed, r²SCAN's mean miss was 0.63 eV, or 56% of the measured shifts' mean size (59% in HSE06 and 52% in PBEsol). Of the 34 that were measured at 0.3 eV or more, it gave 33 the right sign and 1 almost no shift, but it gave the smaller shift of Si–H in silicon the wrong sign. All are lines of O, C, Si, Ge or As, so no metal's line was checked, and none was measured at a lone defect in a bulk crystal. They are of the same bond at a surface, at an interface or in a film, where its strain, screening and charge differ. Our shift was too large in 13 of the 14 where our defect was charged (mostly O–H), and too small in 15 of the 22 where it was neutral. On 6 shifts between two forms of a guest, mostly in heavily doped or implanted samples, r²SCAN's mean miss was 2.55 eV (89%), with every sign right. Most of that miss is from two shifts in SiO₂ between forms of opposite charge, which it made about 2.5 times too large.", "known_error": "In our tests in r²SCAN, a cell about twice as large moved 35 shifts at 16 charged defects by a mean 0.02 eV (1.5% of their mean size) and at most 0.08, and 12 shifts at 6 neutral ones by a mean 0.04 eV (6%) and at most 0.15, at a deep defect in silicon. A cutoff of 600 eV with harder PAW files for the light elements moved 20 shifts by a mean 0.01 eV (0.7%). Like atoms' core levels in the perfect cells differ by up to 0.04 eV, and mostly by under 0.01, so a shift of under 0.1 eV means little. Searching 61 defects again, with three times the random moves, found a lower state at 7 of their 183 stable charges (4%).", "notes": ["In our tests on a few gas molecules, this PAW file for Hf, with its frozen core, made Hf 4f shifts from the HfO₂ molecule's line about 0.3 eV (19%) larger than all-electron ΔSCF's in PySCF."], "lines": [{"line": "Ga 2p", "atom": "Ga1", "which": "the defect's own Ga", "neighbours_in_r²SCAN": "2 O at 1.99 to 2.05 Å, 1 Hf at 2.81 Å and 1 Zr at 2.90 Å", "Bader_charge_in_r²SCAN_e": 0.32, "against": "the line of Ga_Hf(-1) in the same crystal", "shift_eV": {"r²SCAN": -1.67, "HSE06": -1.75, "PBEsol": -1.43}, "agreement_between_methods": "The three methods agree on the sign. They span 0.32 eV, or 20% of their mean size.", "parts_in_r²SCAN_eV": {"initial_state": -0.7, "screening": -0.97}, "alignment_and_images_included_in_r²SCAN_eV": -0.3, "reference_sites_in_r²SCAN": [{"neighbours": "6 O at 1.95 to 2.25 Å", "Bader_charge_e": 1.98}]}, {"line": "Hf 4f", "atom": "Hf4", "which": "the Hf whose bonds the defect changes most, or one of several such, which is on or near a site of its own, 2.1 Å from the nearest part of the defect", "neighbours_in_r²SCAN": "6 O at 2.06 to 2.40 Å and 1 Ga at 2.81 Å", "Bader_charge_in_r²SCAN_e": 2.4, "against": "the line of Hf in the perfect crystal", "shift_eV": {"r²SCAN": -1.43, "HSE06": -1.55, "PBEsol": -1.25}, "agreement_between_methods": "The three methods agree on the sign. They span 0.30 eV, or 21% of their mean size.", "parts_in_r²SCAN_eV": {"initial_state": -0.64, "screening": -0.79}, "alignment_and_images_included_in_r²SCAN_eV": -0.49, "reference_sites_in_r²SCAN": [{"neighbours": "7 O at 2.04 to 2.25 Å", "Bader_charge_e": 2.67}]}, {"line": "O 1s", "atom": "O3", "which": "the O whose bonds the defect changes most, or one of several such, which is on or near a site of its own, 2.1 Å from the nearest part of the defect", "neighbours_in_r²SCAN": "1 Ga at 2.05 Å and 2 Zr at 2.05 to 2.06 Å", "Bader_charge_in_r²SCAN_e": -1.31, "against": "the line of O on the same kind of site in the perfect crystal", "shift_eV": {"r²SCAN": -0.75, "HSE06": -0.82, "PBEsol": -0.68}, "shift_from_the_mean_line_of_all_its_sites_eV": {"r²SCAN": -0.97, "HSE06": -1.05, "PBEsol": -0.9}, "agreement_between_methods": "The three methods agree on the sign. They span 0.14 eV, or 19% of their mean size.", "parts_in_r²SCAN_eV": {"initial_state": -0.47, "screening": -0.28}, "alignment_and_images_included_in_r²SCAN_eV": -0.5, "reference_sites_in_r²SCAN": [{"share": 0.25, "neighbours": "2 Hf at 2.12 to 2.24 Å and 2 Zr at 2.15 to 2.26 Å", "Bader_charge_e": -1.34, "shift_from_the_mean_eV": 0.21}, {"share": 0.25, "neighbours": "2 Hf at 2.13 to 2.25 Å and 2 Zr at 2.13 to 2.26 Å", "Bader_charge_e": -1.35, "shift_from_the_mean_eV": 0.23}, {"share": 0.25, "neighbours": "2 Hf at 2.04 to 2.13 Å and 1 Zr at 2.17 Å", "Bader_charge_e": -1.33, "shift_from_the_mean_eV": -0.22}, {"is_this_atom's": true, "share": 0.25, "neighbours": "2 Zr at 2.04 to 2.16 Å and 1 Hf at 2.13 Å", "Bader_charge_e": -1.32, "shift_from_the_mean_eV": -0.22}]}], "structure_in_r²SCAN": {"shape": "One Ga lies between the sites, with 2 O at 1.99 to 2.05 Å, 1 Hf at 2.81 Å and 1 Zr at 2.90 Å. A 3-fold site of O is empty, 1.10 Å from the Ga. A 7-fold site of Hf is empty, 1.25 Å from the Ga. The two empty sites are 2.04 Å apart. The empty site of O is of kind 3 of 4, which has 2 Hf at 2.04 to 2.14 Å and 1 Zr at 2.17 Å in the perfect crystal.", "largest_force_eV_per_Å": 0.02, "triplet_above_the_closed_shell_at_this_structure_and_k_point_eV": 0.65, "nearest_and_most_shifted_atoms": {"columns": "atom, x, y and z (Å from the defect's middle), Bader charge (e), and initial-state shift (eV; Ga 2p, Hf 4f, O 1s and Zr 3d) from its own site in the perfect crystal, or for one of the defect's own atoms from its reference", "rows": ["Ga1 0.193 0.264 0.220 +0.32 -0.70", "O2 2.062 0.109 -0.459 -1.32 -0.24", "O3 0.853 -0.029 2.143 -1.31 -0.47", "Hf4 -2.205 1.715 0.359 +2.40 -0.64", "O5 -1.171 -1.975 1.532 -1.29 -0.98", "Zr6 0.042 1.733 -2.446 +2.50 -0.57", "O7 -1.187 2.940 -1.022 -1.38 -0.09", "O8 1.575 -2.507 -1.120 -1.31 -1.00", "O9 1.657 -2.489 1.590 -1.29 -0.99", "O10 -1.379 -2.159 -1.137 -1.29 -0.89", "O11 -3.142 0.051 -0.418 -1.36 -0.27", "O12 1.399 2.663 -1.048 -1.37 -0.32", "O13 -1.738 0.759 -3.056 -1.35 -0.29", "Zr14 -0.018 1.743 2.709 +2.40 -1.12", "O15 -1.869 0.795 2.196 -1.33 -0.25", "O16 0.895 0.030 -3.086 -1.33 -0.34", "Zr17 2.582 -0.987 2.715 +2.64 -0.63", "Hf18 -2.281 -3.296 0.261 +2.65 -0.63"]}, "references": {"Ga_Hf(-1)": "One Ga lies on a 7-fold site of Hf, with 6 O at 1.95 to 2.25 Å."}, "primitive_cell_Å": ["0.0000 5.0511 0.0000", "-0.0077 0.0000 5.0781", "5.2654 0.0000 -0.0080"], "supercell_matrix": [[-2, 1, -1], [1, -2, -1], [-1, -2, 1]], "nearest_image_Å": 12.5}, "run_times": ["r²SCAN relaxation in VASP, with core levels and a triplet's single point, 2 runs (143 to 144 atoms): 740 to 773 s each on 16 vCPUs (AMD EPYC).", "r²SCAN relaxation of the perfect cell in VASP, with core levels (144 atoms): 273 s on 16 vCPUs (Intel Xeon).", "r²SCAN single point in VASP, and its Bader charges in critic2, 3 runs (143 to 144 atoms): 282 to 451 s each on 16 vCPUs (AMD EPYC, Intel Xeon).", "r²SCAN single points without a core hole and with each, in VASP, from a semilocal warm-up, 4 runs (143 to 144 atoms): 418 to 1,960 s each on 16 vCPUs (AMD EPYC, Intel Xeon).", "HSE06 single point without a core hole, in VASP, from a semilocal warm-up, 3 runs (143 to 144 atoms): 1,154 to 1,472 s each on 16 vCPUs (AMD EPYC, Intel Xeon).", "HSE06 single point with a core hole, in VASP, from a semilocal warm-up, 9 runs (143 to 144 atoms): 1,040 to 1,875 s each on 16 vCPUs (AMD EPYC, Intel Xeon).", "PBEsol single points without a core hole and with each, in VASP, from a semilocal warm-up, 4 runs (143 to 144 atoms): 225 to 1,016 s each on 16 vCPUs (AMD EPYC).", "PBEsol single point without a core hole, in VASP, from a semilocal warm-up (144 atoms): 182 s on 16 vCPUs (AMD EPYC)."]}